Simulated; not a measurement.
{"formula": "Ni4Se3S", "space_group": "Pmn2_1", "property": "relaxed structure and formation energy", "method": {"name": "r²SCAN", "program": "dft", "known_error": "On compounds other than oxides and halides in our tests, it missed measured formation enthalpies by 0.06 eV per atom and volumes by 1.6% on average. Its competing phases and elements may have used any of our builds. Put on one zero, their energies agreed within 0.13 meV per atom in nine of ten, but about one magnetic run in fifty ended in another state."}, "notes": ["A learned potential took the relaxation's first steps, and DFT finished it. No distortion of lower symmetry was looked for, except any that an order of spins or orbitals brings, so the crystal may be unstable against one.", "The hull is built from a list of measured and predicted phases of these elements, in the same method. Most of those were relaxed by a learned potential and then loosely by DFT, which in a few left the potential's cell as it was.", "In our tests the cohesive energies of 22 transition metals missed by 0.4 eV per atom on average, and a compound carries its elements' errors in proportion.", "The states at the Fermi level are averaged over about 0.1 eV.", "A label such as Ni1 counts that element's sites, in the structure's order.", "Our list of phases has no other structure of this formula, so none was compared."], "structure": {"cell": {"a": 7.012, "b": 6.232, "c": 6}, "sites": [["Ni", "2a", 0, 0.0877, 0], ["Ni", "2a", 0, 0.8368, 0.406], ["Ni", "4b", 0.1923, 0.701, 1.0006], ["Se", "2a", 0, 0.2012, 0.3635], ["Se", "4b", 0.2215, 0.3449, 0.8633], ["S", "2a", 0, 0.8348, 0.7645]], "relaxed_in": "r²SCAN", "before_relaxation": {"source": "a calculated one from the Alexandria database", "space_group": "Pmn2_1", "cell": {"a": 7.077, "b": 6.275, "c": 6.032}, "sites": [["Ni", "2a", 0, 0.087, 0], ["Ni", "2a", 0, 0.8379, 0.4011], ["Ni", "4b", 0.1918, 0.7013, 0.9999], ["Se", "2a", 0, 0.2038, 0.363], ["Se", "4b", 0.2203, 0.3455, 0.8626], ["S", "2a", 0, 0.835, 0.762]]}}, "values": {"formation_energy_eV_per_atom": -0.328, "energy_above_hull_meV_per_atom": 54, "cohesive_energy_eV_per_atom": 3.97, "band_gap_eV": 0.0, "states_at_fermi_level_per_eV_per_atom": 0.68, "unenhanced_sommerfeld_coefficient_mJ_per_K2_per_mol_of_atoms": 1.6, "density_g_per_cm3": 6.38, "volume_Å3_per_atom": 16.39, "magnetic_order": "none", "dimensions_of_bonding": 3, "is_polar": true, "nearest_neighbours_Å": {"Ni–S": 2.12, "Ni–Se": 2.27}, "neighbours": {"Ni1": "1 S at 2.12 Å, 3 Se (1 at 2.29 and 2 at 2.38 Å) and 2 Ni at 2.76 Å [NiSSe₃, with angles of 82, 97, 106 and 150°]", "Ni2": "1 S at 2.15 Å and 3 Se (2 at 2.27 and 1 at 2.29 Å) [NiSSe₃, with angles of 96, 97 and 119°]", "Ni3": "1 S at 2.13 Å, 3 Se (1 at 2.28, 1 at 2.38 and 1 at 2.39 Å) and 2 Ni at 2.70 and 2.76 Å [NiSSe₃, with angles of 92 to 149°]", "Se1": "4 Ni (2 at 2.29 and 2 at 2.39 Å)", "Se2": "4 Ni (1 at 2.27, 1 at 2.28 and 2 at 2.38 Å)", "S": "4 Ni (1 at 2.12, 2 at 2.13 and 1 at 2.15 Å)"}, "lowest_mixture_of_other_formulas": [{"formula": "Ni3Se4", "space_group": "Fd-3m", "share_of_atoms": 0.438, "formation_energy_eV_per_atom": -0.368, "structure_is_from": "the Materials Project"}, {"formula": "Ni3S2", "space_group": "R32", "share_of_atoms": 0.312, "formation_energy_eV_per_atom": -0.432, "structure_is_from": "the Materials Project"}, {"formula": "NiSe", "space_group": "P6_3/mmc", "share_of_atoms": 0.25, "formation_energy_eV_per_atom": -0.348, "structure_is_from": "the Materials Project"}], "energy_above_that_mixture_meV_per_atom": 54}, "notes_on_the_results": {"notes": ["Through its 3 Se and 1 S, each Ni shares corners with 12 Ni (Ni–S/Se–Ni 78 to 132°).", "The formation energy is relative to ferromagnetic fcc Ni, trigonal Se and orthorhombic S₈.", "No lower state came from starting with parallel or opposed spins. The relaxation ended with a net 0.21 μB in its cell of 16 atoms, which counts as only a trace, so the final run had no spin."]}, "run_times": {"relaxation_and_ground_state": ["The learned potential PET-OMat, first guess at the structure, which DFT may not use (16 atoms): 14 s on 4 vCPUs (Intel Xeon).", "r²SCAN single point, 2 runs (16 atoms): 30 s (128 k-points, light settings) and 39 s (36 k-points, spin-polarised) on 4 vCPUs (Intel Xeon).", "r²SCAN single point, 16 runs (16 atoms): from 16 s to 70 s (both of those: 128 k-points, spin-polarised, light settings) on 16 vCPUs, summing to 11 min.", "r²SCAN relaxation, 2 runs (16 atoms, 150 k-points, spin-polarised, 6 steps): 93 s to 2.6 min each on 16 vCPUs (Intel Xeon).", "r²SCAN single point with band energies (16 atoms, 200 k-points, bands at 174 k-points): 24 s on 16 vCPUs (AMD EPYC).", "Together these used 4.1 vCPU-hours."]}}